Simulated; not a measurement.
{"formula": "La2RuIr3Sb4", "space_group": "P-4m2", "property": "electric field gradients and quadrupole couplings", "method": {"name": "r²SCAN", "program": "dft", "known_error": "These runs use's own PAW data, which differ from the ground state's."}, "notes": ["The gradients are for atoms at rest. Vzz is the tensor's principal value of largest size. A coupling is the size of eQVzz/h, for the isotope's tabulated quadrupole moment Q (Stone, IAEA, INDC(NDS)-0833, 2021). A site's number counts its element's sites in the structure's order.", "Spin–orbit coupling is left out, which can move the gradients at and beside Ir and Sb. In our tests it moved some heavy elements' by next to nothing, and Bi's in Bi₂Se₃ by over half."], "caution": "Some of these results are doubtful; see the notes after them.", "values": {"sites": {"La": {"Vzz_1e21_V_per_m2": 3.09, "asymmetry": 0.03, "isotope": "139La", "quadrupole_coupling_size_MHz": 15.4, "highest_NQR_line_MHz": 3.29}, "Ru": {"Vzz_1e21_V_per_m2": -8.0, "asymmetry": 0.0, "isotope": "101Ru", "quadrupole_coupling_size_MHz": 89.0, "highest_NQR_line_MHz": 26.7}, "Ir1": {"Vzz_1e21_V_per_m2": -11.6, "asymmetry": 0.0, "Vzz_axis": "along c", "isotope": "191Ir", "quadrupole_coupling_size_MHz": 230, "highest_NQR_line_MHz": 115}, "Ir2": {"Vzz_1e21_V_per_m2": -4.24, "asymmetry": 0.18, "Vzz_axis": "along c (towards a neighbouring Sb)", "isotope": "191Ir", "quadrupole_coupling_size_MHz": 83.7, "highest_NQR_line_MHz": 42.1}, "Sb1": {"Vzz_1e21_V_per_m2": -12.0, "asymmetry": 0.0, "isotope": "121Sb", "quadrupole_coupling_size_MHz": 158, "highest_NQR_line_MHz": 47.4}, "Sb2": {"Vzz_1e21_V_per_m2": -12.0, "asymmetry": 0.0, "isotope": "121Sb", "quadrupole_coupling_size_MHz": 158, "highest_NQR_line_MHz": 47.3}, "Sb3": {"Vzz_1e21_V_per_m2": 5.2, "asymmetry": 0.61, "isotope": "121Sb", "quadrupole_coupling_size_MHz": 68.3, "highest_NQR_line_MHz": 19.3}}}, "structure": {"cell": {"a": 4.536, "c": 10.581}, "sites": [["La", "2g", 0, 0.5, 0.2491], ["Ru", "1a", 0, 0, 0], ["Ir", "1b", 0.5, 0.5, 0], ["Ir", "2g", 0, 0.5, 0.6229], ["Sb", "1c", 0.5, 0.5, 0.5], ["Sb", "1d", 0, 0, 0.5], ["Sb", "2g", 0, 0.5, 0.869]], "relaxed_in": "r²SCAN", "starting_structure": "a calculated one from the Alexandria database"}, "ground_state": {"method": "r²SCAN", "program": "dft", "energy_above_hull_meV_per_atom": 23, "magnetic_order": "none"}, "notes_on_the_results": {"notes": ["By Löwdin's projections in the DFT code, Ir1's d orbitals hold 8.19 electrons, and dxy + dx²−y² − (dxz + dyz)/2 − dz² is −0.18, with z along the axis of Vzz; Ir2's d orbitals hold 8.25 electrons, and dxy + dx²−y² − (dxz + dyz)/2 − dz² is −0.12, with z along the axis of Vzz. These counts move charge from anions to cations, so they compare only between sites with like neighbours, and to about 0.03 electron. A positive imbalance makes Vzz more positive, but uneven p orbitals, which aren't counted, often outweigh it.", "The gradient at Ir1 and Ir2 is less sure than the known error says.", "At La, Ru, Sb1, Sb2 and Sb3, a coarser mesh of k-points may change the gradient by up to a quarter, or by 0.04 × 10²¹ V/m² where it is small."]}, "run_times": {"this_property": ["r²SCAN single point with electric field gradients (10 atoms, 1,800 k-points): 75 s on 4 vCPUs (Intel Xeon).", "r²SCAN single point with electric field gradients on a coarser k-mesh as a check (10 atoms, 800 k-points): 93 s on 4 vCPUs (Intel Xeon).", "r²SCAN single point (10 atoms, 384 k-points): 43 s on 4 vCPUs (AMD EPYC).", "Together these used 14 vCPU-minutes."]}}